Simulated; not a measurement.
{"formula": "Ir2FeSi", "space_group": "P4/mmm", "property": "altermagnetism and spin splitting", "method": {"name": "r²SCAN", "program": "dft", "known_error": "Its classing of a given order agreed with a second analysis for all 137 antiferromagnets in our tests, so it is as sure as the calculated order and structure."}, "notes": ["The values leave out spin–orbit coupling.", "The remaining notes are on the crystal's structure and ground state.", "r²SCAN puts the magnetic metals Cr, Fe and Co too low in energy beside many of their compounds, so one that has been made can seem unstable, most of all where that element is among its competing phases.", "r²SCAN can give a metal moments that are too large, or that the real one lacks, and can choose the wrong order."], "structure": {"cell": {"a": 2.826, "c": 6.644}, "sites": [["Ir", "2g", 0, 0, 0.2809], ["Fe", "1c", 0.5, 0.5, 0], ["Si", "1d", 0.5, 0.5, 0.5]], "relaxed_in": "r²SCAN", "starting_structure": "a calculated one from the Alexandria database"}, "values": {"is_altermagnet": false, "largest_spin_moment_within_a_sphere_μB": 3.33}, "ground_state": {"method": "r²SCAN", "program": "dft", "energy_above_hull_meV_per_atom": 77, "magnetic_order": "antiferromagnetic"}, "notes_on_the_results": {"notes": ["In the calculated order, spins are parallel out to 6.32 Å, and opposed in all of the Fe–Fe pairs at 6.64 Å and in all at 7.22 Å. The real crystal's pattern can be another.", "It isn't an altermagnet, since a translation takes one spin's atoms to the other's, which makes the two spins' bands the same at every k-point. None of the orders that were searched is one."]}}